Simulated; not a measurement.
{"series": "Guests as interstitials at the Σ3 (112)[1-10] symmetric tilt boundary of Si (diamond)", "what_changes": "the guest or its charge", "about": "These values are gathered from the members' own records, and the series may have further members that aren't given here. A pair of members is compared in the methods that have both. The methods disagree on it if two put it in opposite orders, each by more than any stated margin, and it's otherwise too close to tell if one is within that margin. Signs are counted likewise. A percentage is null where the mean size is within the margin. Agreement between methods doesn't show that they're right.", "quantities": [{"quantity": "segregation energy, in eV: the guest's lowest form at the boundary less its lowest in the bulk, so negative where it's bound", "methods_and_checks": ["r²SCAN relaxations, from a learned potential's search, with the other methods as single points on those structures, scaled to their own lattices. They're at 0 K, with one guest in a small periodic cell. DD-PBE0 is the dielectric-dependent hybrid, with 8.5% of exact exchange, from r²SCAN's ε∞ of the crystal. A guest is kept to its named sort of site, in the bulk too, though it may prefer another. In our tests on 11 cases in semiconductors, twice the area moved the lowest segregation energy by 0.02 eV on average (5% of the mean size, and at most 0.15 eV). Harder searches on other potentials found a form over 0.05 eV lower, in the bulk or at the boundary, in none of 20 random cases. Too few measurements could be compared to pass or fail our segregation energies in semiconductors. The mean error of r²SCAN was 0.62 eV for 3 enthalpies in polycrystalline Si (52% of their size, with all of ours too weakly bound). The median of three of our higher-energy boundaries stood for a polycrystal."], "members": [{"member": "H as an interstitial, at charge -1", "r²SCAN": -0.75, "HSE06": -0.69, "DD-PBE0": -0.63, "PBEsol": -0.47}, {"member": "H as an interstitial, at charge 0", "r²SCAN": -0.69, "HSE06": -0.7, "DD-PBE0": -0.58, "PBEsol": -0.34}, {"member": "H as an interstitial, at charge +1", "r²SCAN": -0.46, "HSE06": -0.41, "DD-PBE0": -0.4, "PBEsol": -0.39}, {"member": "O as an interstitial, at charge 0", "r²SCAN": -0.77, "HSE06": -0.8, "DD-PBE0": -0.76, "PBEsol": -0.71}], "agreement": {"margin": 0.05, "all methods": {"on_each_member's_sign": {"agree": 4, "disagree": 0}, "on_each_pair's_order": {"agree": 3, "disagree": 0, "too_close_to_tell": 3}}, "HSE06 against r²SCAN": {"on_each_member's_sign": {"agree": 4, "disagree": 0}, "on_each_pair's_order": {"agree": 4, "disagree": 0, "too_close_to_tell": 2}, "mean_difference": 0.0175, "mean_absolute_difference_as_percent_of_the_mean_size": 5.6, "mean_absolute_difference_in_changes_between_members_as_percent_of_their_mean_size": 33.3}, "DD-PBE0 against r²SCAN": {"on_each_member's_sign": {"agree": 4, "disagree": 0}, "on_each_pair's_order": {"agree": 4, "disagree": 0, "too_close_to_tell": 2}, "mean_difference": 0.075, "mean_absolute_difference_as_percent_of_the_mean_size": 11.2, "mean_absolute_difference_in_changes_between_members_as_percent_of_their_mean_size": 38.4}, "PBEsol against r²SCAN": {"on_each_member's_sign": {"agree": 4, "disagree": 0}, "on_each_pair's_order": {"agree": 4, "disagree": 0, "too_close_to_tell": 2}, "mean_difference": 0.19, "mean_absolute_difference_as_percent_of_the_mean_size": 28.5, "mean_absolute_difference_in_changes_between_members_as_percent_of_their_mean_size": 109.1}}}]}